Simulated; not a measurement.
{"property": "formation energy and charge levels of a defect in a 2D semiconductor or insulator", "host": "monolayer SnS₂ (1T)", "formula": "SnS2", "defect": "Bi on a site of Sn beside a vacancy on a site of S", "symbol": "Bi_Sn–v_S", "series": ["Atoms on a site of Sn, beside a vacancy on a site of S, in monolayer SnS₂, with what is put in changing", "Monolayers with Bi on the site of a cation beside a vacancy on the site of an anion, with the host changing"], "method": "Plane-wave PAW DFT in our DFT code, on a free-standing monolayer that repeats only in its plane, with no symmetry and no vibrations. r²SCAN+rVV10 made 59 rough relaxations in a cell of 36 sites at one k-point, from different sites, remade bonds, random moves and net spins, and from the lowest neutral shapes among 120 relaxations in a learned potential. The search had no starts from the learned potential PET-MAD. In 3,051 other cases its starts gave a neutral form over 0.1 eV (4% of a typical gap) below the other first starts' in 1.0%, and such a form of another defect in 2.4%. That test covered only neutral states. r²SCAN+rVV10 relaxed the lowest few at each charge in the main cell of 108 sites at Γ, and HSE06, which has no dispersion here, relaxed the lowest few of those, and each charge's shape at the next. r²SCAN+rVV10 also tried HSE06's lowest. rev-vdW-DF2 relaxed only r²SCAN+rVV10's lowest, or failing that HSE06's. Each of these three functionals has its own lattice, which is held. Forces were brought under 0.025 eV/Å. The charges from −2 to +2 were tried. The screened hybrid is a single point on HSE06's structure. It is r²SCAN with a share of exact exchange that follows the sheet's calculated screening, from 13% at short range to 100% at long range. Spin–orbit coupling is only in the values that name it, which are single points with any moment along the normal. Each listed charge's lowest state in the main cell was tested by our DFT code's search for lower electronic states. A charged cell is corrected to a lone defect by our own form of the dielectric-slab correction (after Komsa and others, Phys. Rev. X 4, 031044), with r²SCAN+rVV10's static polarisabilities and the far atoms' potentials.", "lab_check_and_known_error": "This kind missed its lab check for levels, sites and ionisation energies, and passed it for the type of doping. The levels were measured by tunnelling in Mo and W dichalcogenides on substrates, while these sheets are free, and are themselves uncertain by 0.1 to 0.35 eV. With spin–orbit shifts added, HSE06's one-electron levels missed 21 measured depths by 0.30 eV on average (14% of the gap, against a mark of 10%), mostly by being shallower, and ordered 87% of clearly different pairs rightly. Its charge transition levels missed 12 by 0.29 eV (15%), the screened hybrid's by 0.27 (14%), and both ordered only 55% rightly. HSE06 had the measured type of doping in 24 of 26 cases, and the site, shape or spin in 10 of 14, some of them measured on thicker crystals, and two hosts' ionisation energies missed by 3% on average. Before doubtful measurements were set aside those were 25 of 29, 10 of 15 and, for three hosts, 6%. No formation energy was checked against a measurement. In r²SCAN+rVV10, and mostly in Mo and W dichalcogenides, a cell about twice as large moved formation energies and levels by 0.02 eV on average (under 1% of the mean energy or gap), though a shallow carrier's can move by 0.2. In that functional VASP repeated 49 formation energies to 0.02 eV on average (0.7% of their mean size), and 99 levels to under 0.01 eV (0.3% of the gap). In 59 cases from across this kind, a search with three times the starts found an HSE06 state that was over 0.1 eV lower (4% of a typical gap) at 10 of 195 charges, by up to 0.85 eV, though at none in a Mo or W dichalcogenide.", "definitions": "A defect counts as named while its guests stay near their sites and no other atom leaves its own by most of a bond. Other defects of the same atoms, such as swaps, weren't searched in full. Charge transition levels are thermodynamic, between the lowest shapes and spins found at each charge, and include the weakly screened energy of charging a sheet in vacuum. Of the band gaps, only the screened hybrid's and G₀W₀'s have that energy too, so a level just beyond another method's edge (a negative depth) can be inside a free sheet's gap. The screened hybrid's depths can be a few tenths of an eV too large, as its gap is mostly wider than G₀W₀'s and lacks spin–orbit coupling. A substrate or a dielectric would narrow the gap, and make donors and acceptors shallower. A carrier spreads over the cell if its mean weight on the outer half of the atoms is over 60% of that on all. A charge that is only such a carrier isn't counted, and a method that doesn't hold a charge has no value for its levels. A defect that is positive at mid-gap acts as a donor, and one that is negative as an acceptor, while a neutral one may still be a deep trap. There two charges are given where a level lies within 0.1 eV, and a neutral defect's spread carrier counts as given up. The screening length is 2π times the in-plane polarisability. One-electron levels are Kohn–Sham eigenvalues above that method's valence band, aligned by the far atoms with no charge correction. They're among the ten bands on either side of the last filled one, less those that spread over the cell. Without spin or spin–orbit coupling each holds two electrons. HSE06's solid reservoirs have r²SCAN+rVV10's cells, which are scaled to its own minimum unless they hold layers, chains or molecules. In a limit that is rich in one of the host's elements, the monolayer sets the other's, and no further compound is considered. A method in which the monolayer is unstable against its elements has no such limits. Heights count from the bent sheet, and nearest atoms are in Å from the defect's middle, with z along the normal. Moments are Hirshfeld's. A small v is a vacancy.", "notes": ["In HSE06 the level to the charge -2 lies well inside the conduction band, and isn't listed.", "In the screened hybrid the charge +2 isn't listed as stable, since it's the lowest only at Fermi levels where the perfect sheet itself traps carriers, or within 0.05 eV of those."], "host_values": {"lattice_constants_Å": {"HSE06": [3.66], "r²SCAN+rVV10": [3.655], "rev-vdW-DF2": [3.683]}, "bonds_in_HSE06_Å": {"Sn–S": [2.56]}, "band_gap_eV": {"HSE06": 2.52, "screened hybrid": 3.58, "r²SCAN+rVV10": 1.95, "rev-vdW-DF2": 1.48, "r²SCAN+rVV10 with spin–orbit coupling": 1.96, "G₀W₀ from r²SCAN, on HSE06's structure": 3.38}, "valence_band_from_the_vacuum_eV": {"HSE06": -7.44, "screened hybrid": -8.03, "r²SCAN+rVV10": -7.11, "rev-vdW-DF2": -6.95, "r²SCAN+rVV10 with spin–orbit coupling": -7.11}, "static_screening_length_in_r²SCAN+rVV10_Å": 46.2, "carriers_trapped_by_the_perfect_sheet": {"about": "In the same cells and methods, the sheet with no defect was searched for a pair of holes or of electrons that traps itself, from joined atoms and broken bonds, and in HSE06 for a single carrier, from a few distortions. A positive depth means that they are lower trapped than in the band, and a negative one that the state is metastable. No barrier to trapping was calculated, and none of this was checked against a measurement.", "states": [{"carriers": "two holes", "structure_in_HSE06": "Of the host's atoms, these have drawn together: S–S from 3.66 to 2.11 Å. Of the host's atoms, these have drawn apart: S–Sn from 2.56 to 3.73 Å and S–Sn from 2.56 to 3.74 Å. The sheet bends by 0.2 Å across the cell.", "transition": "(+2/0)", "above_the_valence_band_eV": {"HSE06": 0.08, "screened hybrid": 0.51, "r²SCAN+rVV10": -0.37}}]}, "formation_energy_eV_per_formula_unit": {"HSE06": -1.36, "r²SCAN+rVV10": -1.38, "rev-vdW-DF2": -1.11}}, "formation_energy_when_neutral_eV": {"from solid Bi (R-3m), α-Sn and α-S": {"HSE06": 2.28, "r²SCAN+rVV10": 2.44, "rev-vdW-DF2": 1.91}, "on the two limits": "They are lower bounds, since a guest's own compounds with the host's elements may form first, which can raise them by several eV.", "Sn-rich, with Bi from solid Bi (R-3m)": {"HSE06": 1.6, "r²SCAN+rVV10": 1.75, "rev-vdW-DF2": 1.36}, "S-rich, with Bi from solid Bi (R-3m)": {"HSE06": 0.92, "r²SCAN+rVV10": 1.06, "rev-vdW-DF2": 0.8}}, "energy_to_part_it_into_its_two_neutral_defects_eV": {"HSE06": 1.25, "r²SCAN+rVV10": 1.23, "rev-vdW-DF2": 0.97}, "charge_with_the_Fermi_level_at_mid_gap": {"HSE06": "+1", "screened hybrid": "+1", "r²SCAN+rVV10": "+1", "rev-vdW-DF2": "+1"}, "charges_stable_within_the_gap": {"HSE06": [1, 0, -1], "screened hybrid": [1, 0, -1]}, "charge_transition_levels": [{"transition": "(+2/+1)", "from_the_vacuum_eV": {"HSE06": -7.96, "screened hybrid": -8.02, "r²SCAN+rVV10": -7.89, "rev-vdW-DF2": -7.81, "r²SCAN+rVV10 with spin–orbit coupling": -7.89}, "above_the_valence_band_eV": {"HSE06": -0.51, "screened hybrid": 0.0, "r²SCAN+rVV10": -0.78, "rev-vdW-DF2": -0.87, "r²SCAN+rVV10 with spin–orbit coupling": -0.78}, "below_the_conduction_band_eV": {"HSE06": 3.04, "screened hybrid": 3.58, "r²SCAN+rVV10": 2.73, "rev-vdW-DF2": 2.35, "r²SCAN+rVV10 with spin–orbit coupling": 2.73}, "notes_on_the_results": {"caution": ["In HSE06 and the screened hybrid the perfect sheet's own level for trapped holes is deeper than this one or within 0.2 eV of it, so in this step the defect holds them little better, if at all."]}}, {"transition": "(+1/0)", "from_the_vacuum_eV": {"HSE06": -5.59, "screened hybrid": -5.7, "r²SCAN+rVV10": -5.71, "rev-vdW-DF2": -5.84, "r²SCAN+rVV10 with spin–orbit coupling": -5.7}, "above_the_valence_band_eV": {"HSE06": 1.85, "screened hybrid": 2.33, "r²SCAN+rVV10": 1.4, "rev-vdW-DF2": 1.1, "r²SCAN+rVV10 with spin–orbit coupling": 1.41}, "below_the_conduction_band_eV": {"HSE06": 0.67, "screened hybrid": 1.26, "r²SCAN+rVV10": 0.55, "rev-vdW-DF2": 0.38, "r²SCAN+rVV10 with spin–orbit coupling": 0.55}}, {"transition": "(0/-1)", "from_the_vacuum_eV": {"HSE06": -5.35, "screened hybrid": -5.36, "r²SCAN+rVV10": -5.32, "rev-vdW-DF2": -5.51, "r²SCAN+rVV10 with spin–orbit coupling": -5.32}, "above_the_valence_band_eV": {"HSE06": 2.1, "screened hybrid": 2.66, "r²SCAN+rVV10": 1.79, "rev-vdW-DF2": 1.43, "r²SCAN+rVV10 with spin–orbit coupling": 1.79}, "below_the_conduction_band_eV": {"HSE06": 0.43, "screened hybrid": 0.92, "r²SCAN+rVV10": 0.16, "rev-vdW-DF2": 0.05, "r²SCAN+rVV10 with spin–orbit coupling": 0.16}}], "agreement_of_the_methods": "HSE06, r²SCAN+rVV10 and rev-vdW-DF2 agree on the sign of the formation energy from the elements, and span 0.53 eV, or 22% of the largest. HSE06, screened hybrid, r²SCAN+rVV10 and rev-vdW-DF2 agree on its charge at mid-gap. From the vacuum, the 4 functionals' (+2/+1) levels span 0.21 eV, or 8% of HSE06's gap. From the vacuum, the 4 functionals' (+1/0) levels span 0.25 eV, or 10% of HSE06's gap. From the vacuum, the 4 functionals' (0/-1) levels span 0.19 eV, or 8% of HSE06's gap.", "states": [{"charge": 2, "method": "HSE06", "net_spin_μB": 1, "structure": "One Bi lies 0.09 Å along the normal and 0.09 Å sideways from a site of Sn, with 5 S at 2.51, 2.65 (×2) and 2.72 (×2) Å. A site of S is empty, and around it Sn–Sn is 4.18 Å, against 3.66 Å in the perfect sheet. The two sites are 2.56 Å apart. The sheet bends by 0.2 Å across the cell.", "largest_moments_μB": ["S 0.19", "S 0.19", "S 0.19", "S 0.19", "Bi 0.12"], "Bader_charges_e": ["Bi +1.35"], "one_electron_levels_in_the_gap_eV": {"HSE06": ["0.82: down, empty, 80% on S, 15% on Bi, 5% on Sn"], "r²SCAN+rVV10 with spin–orbit coupling": ["0.30: empty", "1.80 (×2): empty"]}, "charge_correction_eV": 2.4, "nearest_atoms": ["Bi 0.00 -1.10 0.05", "S 0.00 -3.13 -1.43", "S 1.96 -2.10 1.52", "S -1.96 -2.10 1.52", "S 1.89 0.06 -1.53", "S -1.89 0.06 -1.53", "Sn -2.09 2.27 -0.40", "Sn 2.09 2.27 -0.40", "S -1.82 4.15 1.25", "S 1.82 4.15 1.25", "S 3.59 1.16 1.31", "S -3.59 1.16 1.31", "S 0.00 3.10 -1.56", "Sn 1.88 -4.24 0.05", "Sn -1.88 -4.24 0.05", "Sn 3.74 -1.02 -0.02", "Sn -3.74 -1.02 -0.02"]}, {"charge": 1, "method": "HSE06", "net_spin_μB": 0, "structure": "One Bi lies 0.43 Å along the normal and 0.05 Å sideways from a site of Sn, with 5 S at 2.56, 2.69 (×2) and 2.86 (×2) Å. A site of S is empty, and around it Sn–Sn is 4.20 Å, against 3.66 Å in the perfect sheet. The two sites are 2.56 Å apart. The sheet bends by 0.3 Å across the cell.", "Bader_charges_e": ["Bi +1.31"], "one_electron_levels_in_the_gap_eV": {"HSE06": ["0.12: filled, 85% on S, 9% on Bi, 5% on Sn"], "r²SCAN+rVV10 with spin–orbit coupling": ["0.10 (×2): filled"]}, "charge_correction_eV": 0.61, "nearest_atoms": ["Bi 0.00 -1.03 0.47", "S 0.00 -3.04 -1.12", "S 1.89 -0.06 -1.44", "S -1.89 -0.06 -1.44", "S -2.08 -2.21 1.71", "S 2.08 -2.21 1.71", "Sn 2.10 2.16 -0.44", "Sn -2.10 2.16 -0.44", "S 1.82 4.06 1.20", "S -1.82 4.06 1.20", "S 3.63 1.12 1.34", "S -3.63 1.12 1.34", "S 0.00 3.03 -1.61", "Sn 1.87 -4.26 0.23", "Sn -1.87 -4.26 0.22", "Sn 3.71 -1.09 0.06", "Sn -3.71 -1.09 0.05"]}, {"charge": 0, "method": "HSE06", "net_spin_μB": 1, "structure": "One Bi lies 0.25 Å along the normal and 0.12 Å sideways from a site of Sn, with 5 S at 2.59, 2.71, 2.75, 2.79 and 2.84 Å. A site of S is empty, and around it Sn–Sn is 4.00 Å, against 3.66 Å in the perfect sheet. The two sites are 2.56 Å apart. The sheet bends by 0.2 Å across the cell.", "largest_moments_μB": ["Sn 0.30", "S 0.17", "S 0.14", "S 0.13", "S 0.09"], "Bader_charges_e": ["Bi +1.30"], "one_electron_levels_in_the_gap_eV": {"HSE06": ["0.24: up, filled, 85% on S, 10% on Bi, 5% on Sn", "1.39: up, filled, 62% on S, 34% on Sn", "0.28: down, filled, 85% on S, 10% on Bi, 5% on Sn", "2.37: down, empty, 62% on S, 34% on Sn"], "r²SCAN+rVV10 with spin–orbit coupling": ["0.23: filled", "0.26: filled", "1.26: filled", "1.81: empty"]}, "nearest_atoms": ["Bi -0.04 -1.01 0.25", "S 0.02 -3.12 -1.24", "Sn -1.87 2.02 -0.09", "S 1.92 -0.04 -1.56", "S -1.97 -0.15 -1.50", "S -2.02 -2.24 1.65", "S 2.10 -2.21 1.59", "Sn 2.10 2.18 -0.52", "S 1.89 4.05 1.22", "S 3.63 1.11 1.26", "Sn 1.89 -4.25 0.14", "S -1.75 4.20 1.39", "Sn -3.70 -1.13 0.05", "Sn 3.71 -1.10 -0.04", "Sn -1.84 -4.27 0.16", "S 0.07 3.12 -1.63", "S -3.70 0.98 1.50"]}, {"charge": -1, "method": "HSE06", "net_spin_μB": 0, "structure": "One Bi lies 0.06 Å along the normal and 0.19 Å sideways from a site of Sn, with 5 S at 2.63, 2.65, 2.73, 2.85 and 2.90 Å and 1 Sn at 3.33 Å. A site of S is empty, and around it Sn–Sn is 3.89 Å, against 3.66 Å in the perfect sheet. The two sites are 2.57 Å apart. The sheet bends by 0.2 Å across the cell.", "Bader_charges_e": ["Bi +1.30"], "one_electron_levels_in_the_gap_eV": {"HSE06": ["0.20: filled, 92% on S, 7% on Sn", "0.44: filled, 84% on S, 11% on Bi, 6% on Sn", "1.16: filled, 66% on S, 30% on Sn"], "r²SCAN+rVV10 with spin–orbit coupling": ["0.21 (×2): filled", "0.42 (×2): filled", "1.12 (×2): filled"]}, "charge_correction_eV": 0.58, "nearest_atoms": ["Bi -0.08 -1.00 0.06", "Sn -1.68 1.92 0.29", "S 0.04 -3.22 -1.34", "S -2.02 -0.22 -1.55", "S -1.95 -2.26 1.60", "S 1.98 -0.01 -1.64", "S 2.12 -2.21 1.52", "Sn 2.10 2.21 -0.57", "S 3.63 1.10 1.21", "Sn -3.67 -1.14 0.04", "S 1.96 4.06 1.23", "Sn 1.91 -4.24 0.09", "Sn 3.71 -1.10 -0.08", "Sn -1.81 -4.28 0.12", "S -1.67 4.34 1.53", "S 0.14 3.19 -1.64", "S -3.77 0.87 1.62"]}], "run_times": ["r²SCAN+rVV10 single point in our DFT code (36 atoms): 12 s on 4 vCPUs (AMD EPYC).", "r²SCAN+rVV10 rough relaxations of the search, up to eight in turn, in our DFT code, 14 runs (35 atoms): 27 to 883 s each on 4 vCPUs (AMD EPYC 9755).", "relaxations with a learned potential, and not DFT (35 atoms): 8 s on one shared H100.", "r²SCAN+rVV10 single point in our DFT code, 7 runs (107 to 108 atoms): 27 to 142 s each on 16 vCPUs (AMD EPYC, AMD EPYC 9755).", "r²SCAN+rVV10 relaxation in our DFT code, 7 runs (107 atoms): 124 to 454 s each on 16 vCPUs (AMD EPYC 9755).", "HSE06 single point in our DFT code (108 atoms): 14 s on one H100.", "HSE06 relaxation in our DFT code, 14 runs (107 atoms): 13 to 45 s each on one H100.", "HSE06 search for a lower electronic state in our DFT code, 5 runs (107 atoms): 25 to 40 s each on one H100.", "r²SCAN+rVV10 search for a lower electronic state in our DFT code, 5 runs (107 atoms): 186 to 305 s each on 16 vCPUs (AMD EPYC 9755).", "screened hybrid single point in our DFT code (108 atoms): 26 s on one H200.", "screened hybrid single point with a search for a lower electronic state in our DFT code, 5 runs (107 atoms): 32 to 79 s each on one H100.", "rev-vdW-DF2 single point in our DFT code (108 atoms): 23 s on 16 vCPUs (AMD EPYC).", "rev-vdW-DF2 relaxation with a search for a lower electronic state in our DFT code, 5 runs (107 atoms): 85 to 339 s each on 16 vCPUs (AMD EPYC 9755, Intel Xeon 6975P-C).", "r²SCAN+rVV10 spin–orbit single point in our DFT code (108 atoms): 13 s on one H200.", "r²SCAN+rVV10 spin–orbit single point with a search for a lower electronic state in our DFT code, 5 runs (107 atoms): 12 to 26 s each on one H100."]}